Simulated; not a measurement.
{"formula": "Ca(OH)2", "space_group": "P-3m1", "property": "the optical frequencies, with the atoms that move in each", "method": {"name": "lattice dynamics at Γ, starting from the crystal as relaxed in r²SCAN+D3", "program": "our DFT code", "run_in": "r²SCAN+D3", "as_run": ["Our DFT code calculated the vibrations at Γ by perturbation theory in r²SCAN+D3, for the relaxed crystal."], "in_general": "The harmonic frequencies at the zone centre of the primitive cell are calculated in the ground state's own method and magnetic order, for a metal or an insulator. They leave out the longitudinal shift, anharmonicity and the rest of the zone, so they can't show that a crystal is stable. Against 15 or more crystals' measurements, r²SCAN's and HSE06's highest frequency was typically 2 or 3% off, more if soft. Our DFT code gives the force constants, or VASP the forces on displaced atoms, from which our own scripts take them. The scripts impose the crystal's symmetry and the acoustic sum rule, and find the modes."}, "notes": ["Our DFT code calculated the vibrations at Γ by perturbation theory in r²SCAN+D3, for the relaxed crystal."], "structure": {"cell": {"a": 3.567, "c": 4.766}, "sites": [["Ca", "1a", 0, 0, 0], ["O", "2d", "1/3", "2/3", 0.24], ["H", "2d", "1/3", "2/3", 0.4419]], "relaxed_in": "r²SCAN+D3", "starting_structure": "a measured one from the Crystallography Open Database"}, "values": {"lowest_optical_vibration_at_Γ_in_cm⁻¹": 260, "highest_vibration_at_Γ_without_the_longitudinal_shift_in_cm⁻¹": 3805}, "notes_on_the_results": {"notes": ["Optical vibrations at Γ in cm⁻¹, each with the element that has the largest share of its kinetic energy: 260 (×2, 99% O), 283 (×2, 54% O), 341 (×2, 84% H), 352 (51% O), 380 (94% O), 719 (×2, 99% H), 3784 (94% H), 3805 (94% H). In a polar crystal these are the transverse frequencies.", "Each element's frequency in cm⁻¹, if one of its atoms moved in every primitive cell, all in step, with the other atoms held, as a root mean square over sites and directions: Ca 216, O 592 and H 2175. That leaves out the forces between an atom and its own copies, the nearest 3.6 Å away, so an atom that moved alone could be far faster. The root mean square of all the frequencies at Γ, with the three acoustic ones as zero, is 1429 cm⁻¹."]}, "run_times": {"this_calculation": ["Our DFT code, r²SCAN+D3 DFPT Γ-point phonons with their ground state (5 atoms, 240 k-points): 17 s on 4 vCPUs (Intel Xeon)."]}}